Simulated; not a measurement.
{"formula": "Ca2Ni6As5", "space_group": "I4/mmm", "property": "optical response and colour of a metal", "method": {"name": "r²SCAN", "program": "dft", "known_error": "In our tests on 21 metals, its reflectance near 633 nm missed the measured one by 4 percentage points in the median, but by 19 to 28 in copper, TiN and AuAl₂, and in an earlier test by 38 in VN."}, "notes": ["The spectrum is that of independent particles, without local fields or spin–orbit coupling. The free electrons' damping isn't calculated, but taken as 0.1 eV. The transitions between bands are smeared by 0.1 eV, and their lifetimes, which would smooth peaks and dips, are left out.", "A reflectance is a flat surface's at normal incidence, and the colour is that of its mirror reflection in daylight. They and ε are means over polarisations. The film is free-standing and has that mean ε, and the sunlight is AM1.5G. The sphere is far smaller than the wavelength, and a value for a range is a mean over photon energy.", "The lowest plasmon is taken as the first energy at which ε₁ rises through zero with an ε₂ under 2, or under 5 if that zero is sharp. The strongest peak of energy loss can lie far higher. Over 8 eV ε₁ often grazes zero, so the plasmon can be many eV wide, and another zero could have counted. Its energy hasn't been tested against measurement."], "structure": {"cell": {"a": 4.01, "c": 25.177}, "sites": [["Ca", "4e", 0, 0, 0.151], ["Ni", "4d", 0, 0.5, 0.25], ["Ni", "8g", 0, 0.5, 0.0515], ["As", "2a", 0, 0, 0], ["As", "4e", 0, 0, 0.2976], ["As", "4e", 0, 0, 0.4016]], "relaxed_in": "r²SCAN", "starting_structure": "a calculated one, made by putting other elements into a structure from the Materials Project or the Crystallography Open Database and relaxing it with the learned potential PET-OMat"}, "values": {"unscreened_plasma_energy_of_free_electrons_eV": 3.99, "least_unscreened_plasma_energy_over_polarisations_eV": 2.98, "polarisation_of_plasmon_and_onset": "across c", "lowest_plasmon_eV": 17.48, "interband_onset_eV": null, "reflectance_percent": {"450 nm": 42, "550 nm": 47, "633 nm": 48, "650 nm": 49}, "permittivity_at_633_nm": {"ε1": -1.0, "ε2": 12}, "interband_ε2": {"0.5 eV": 59, "0.75 eV": 32, "1 eV": 24, "1.25 eV": 19, "1.5 eV": 18, "2 eV": 12, "3 eV": 8.0, "5 eV": 6.8}, "plasmonic_quality_−ε1/ε2_at_633_nm": 0.09, "colour_CIELAB": {"L*": 74, "a*": -1, "b*": 5, "C*": 5}, "sunlight_absorbed_by_an_opaque_piece_percent": 44, "daylight_through_a_10_nm_film_percent": 37, "width_of_hyperbolic_range_eV": 0.0, "absorption_of_a_small_sphere_in_water_um2_per_um3": {"400 to 700 nm": 23, "700 to 1350 nm": 7.8}, "mean_interband_ε2_from_800_to_2500_nm": 27}, "ground_state": {"method": "r²SCAN", "program": "dft", "energy_above_hull_meV_per_atom": 30, "magnetic_order": "none"}, "notes_on_the_results": {"notes": ["The free electrons' plasma energy is 3.99 eV (4.4 across c and 3.0 along c). The plasmon is given for light polarised across c, where the crystal conducts best. That polarisation's ε₁ first rises through zero at 1.78 eV, but with an ε₂ of 12 that is too damped to count as a plasmon. The lowest zero that is sharp, or has little loss, is the plasmon at 17.48 eV.", "Up to 8 eV, the mean ε₂ of the transitions between bands has a local peak of 7.3 at 7.0 eV. For light polarised across c, the ε₂ of the transitions between bands is already over 1 at 0.3 eV, the lowest energy that is looked at, so no onset is given. A clear window, in which it stays under 1 just above the plasmon, is looked for only where the plasmon lies under 5 eV.", "At 633 nm, depending on the polarisation, it reflects 46% across c and 51% along c, a contrast of 5 points.", "The absorption of a small sphere of it in water has no strong, clear peak between 0.5 and 5 eV, but rises to 55 μm² per μm³ by 5 eV. The sphere's plasmon needs ε₁ near −3.5 and a small ε₂.", "From 6.05 eV to 7.66 eV, ε₁ is negative for one polarisation and positive for another, and that is the widest of several such stretches. But to count as hyperbolic it has to be larger in size than ε₂ in both, and no such range is 0.05 eV wide. Within that stretch it comes nearest at 7.00 eV, where ε is 1.6 + 7.4i across c and −1.5 + 7.0i along c."]}, "run_times": {"this_property": ["r²SCAN single point with independent-particle optics (13 atoms, 288 k-points, 207 bands, k·p interpolation between the k-points): 2.0 min on 4 vCPUs (AMD EPYC)."]}}